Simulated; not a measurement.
{"material": "amorphous Ti₀.₇Si₀.₃O₂ on monolayer WS₂", "family": "amorphous insulators on monolayer channels", "design": {"channel": "WS2", "host": "Ti", "guest": "Si", "share": 0.3, "nitrogen": 0}, "what": "one periodic stack of amorphous Ti₀.₇Si₀.₃O₂ and monolayer WS₂, with two interfaces", "formula": "Ti28W12H8O84S24Si12", "method": "A stack is periodic, with one perfect trigonal prismatic sheet of 12 formula units between the two faces of a film of the insulator. The film was melted and quenched alone by the learned potential PET-MAD, with every mass set to 25 u, and four hydrogens on each face, which extra anions balance (two H₂O in an oxide). Restraints kept it within 21 Å, the anions apart, and each hydrogen on an anion near its face. That potential, with D3's dispersion, laid the sheet on the film and set the stack's height. Then r²SCAN+rVV10 relaxed its atoms for up to about eight steps at Γ, and r²SCAN at one other k-point lined up the sheet and the film's middle by the potentials at their atoms. The insulator's edges are medians over 6 cells of the glass alone, which PET-MAD quenched and r²SCAN relaxed. They are from PBE0 with 1/ε∞ of exact exchange, in one snapshot of PET-MAD's zero-point and 300 K vibrations. The sheet is cut from the 2H crystal, as r²SCAN+rVV10 relaxes that. Its edges are the free sheet's in HSE06, each moved as spin–orbit coupling moves r²SCAN's. The code is our DFT code, but for the crystal, the spin–orbit shifts and the glass's ε∞, which are VASP's.", "check_against_measurements": {"summary": "This method failed its check, against 20 barriers for holes by photoemission on MoS₂ and WS₂ of one or more layers. A change of insulator was 1.31 eV off (root mean square), where 0.5 was allowed and predicting no change gives 1.28. The values were 1.0 eV off, and the worst, one each of TiO₂ and ZnO, 2.5 eV. Three changes of channel on silica were 0.95 eV off, against 0.57. Six conduction edges by internal photoemission were from 0.4 eV too low to 1.4 eV too high. These figures are from before hydrogen was tethered to the anions in the melt. The channel's gap, which the barrier for electrons subtracts, is unchecked, as are the density, the permittivity and the bonds.", "properties": {}}, "caveats": ["The barriers rest on the dipoles of the film's faces, which the potential and the assumed amount of hydrogen set, and the standard errors leave that out. The potential feels no long-range field, and nothing keeps a film unpolarised. So a stack's barriers are for the film's middle, between faces whose own can differ by 2 eV. An insulator that is grown on a sheet may meet it quite differently, and its screening of the sheet's gap isn't included.", "A stack has a gap if r²SCAN gives it over 0.3 eV at its one k-point. The others are averaged in, and the mean is unsound if they are the majority.", "By our own rule, a cell is partly crystallised if its cations' strongest Bragg peak is over half a perfect crystal's. Glassy ones have 0.15 to 0.4 of it, and some lie between.", "The hybrid's gaps of these glasses can miss those of real films by about 2 eV either way. Silica's is 9.9 eV against a measured 8.9 (Afanas'ev and Stesmans, 2000).", "The quick quench leaves defects in some films, such as molecules of water, or silicon with under four anions."], "this_stack": {"electron_barrier_ev": 0.231, "hole_barrier_ev": 3.573, "r2scan_gap_at_one_k_point_ev": 1.215}, "mean_of_all_stacks": {"electron_barrier_ev": 0.587, "hole_barrier_ev": 3.224, "percent_with_a_gap": 100.0}, "partly_crystallised": false, "strongest_bragg_peak_of_the_cations": 0.208, "closest_pair_across_without_hydrogen": {"atoms": "S–O", "angstrom": 3.02}, "hydrogens_on_no_anion": 0, "oxygens_with_two_or_more_hydrogens": 0, "silicons_with_under_four_anions": 0, "quench_ps": 14.7, "structure_from_learned_potential": {"lattice_angstrom": [[10.97, 0.0, 0.0], [-5.485, 9.5, 0.0], [0.0, 0.0, 23.518]], "sites_fractional": [["W", 0.1807, 0.6666, 0.0583], ["S", 0.8477, 0.3339, 0.9917], ["S", 0.8474, 0.334, 0.1249], ["W", 0.348, 0.0005, 0.0578], ["S", 0.014, 0.6663, 0.9916], ["S", 0.0144, 0.6679, 0.1244], ["W", 0.1812, 0.1672, 0.0574], ["S", 0.8468, 0.8329, 0.9913], ["S", 0.8476, 0.8337, 0.124], ["W", 0.3473, 0.4998, 0.0584], ["S", 0.0142, 0.1674, 0.9914], ["S", 0.0144, 0.1662, 0.1239], ["W", 0.5135, 0.8328, 0.0585], ["S", 0.1797, 0.499, 0.9925], ["S", 0.1804, 0.5, 0.125], ["W", 0.5139, 0.3334, 0.058], ["S", 0.181, 0.0001, 0.991], ["S", 0.1814, 0.0011, 0.1231], ["W", 0.6805, 0.6663, 0.0585], ["S", 0.3476, 0.3343, 0.9912], ["S", 0.3471, 0.3332, 0.1242], ["W", 0.848, 0.9999, 0.0578], ["S", 0.5141, 0.6662, 0.9928], ["S", 0.5138, 0.6671, 0.1252], ["W", 0.6806, 0.1677, 0.0582], ["S", 0.3473, 0.8334, 0.9921], ["S", 0.3473, 0.8339, 0.1244], ["W", 0.8469, 0.5, 0.0582], ["S", 0.5141, 0.1668, 0.9913], ["S", 0.5134, 0.1665, 0.1244], ["W", 0.0139, 0.8335, 0.0576], ["S", 0.6804, 0.5002, 0.992], ["S", 0.6808, 0.4999, 0.125], ["W", 0.0134, 0.333, 0.0585], ["S", 0.6804, 0.9999, 0.9925], ["S", 0.6811, 0.0006, 0.1241], ["Si", 0.8725, 0.5806, 0.3232], ["O", 0.8741, 0.7508, 0.6031], ["O", 0.1373, 0.0659, 0.8437], ["O", 0.4771, 0.5456, 0.6692], ["Si", 0.4476, 0.6377, 0.8464], ["O", 0.6083, 0.221, 0.8456], ["Ti", 0.0154, 0.1223, 0.817], ["O", 0.788, 0.816, 0.5048], ["O", 0.5112, 0.8328, 0.4717], ["Ti", 0.3081, 0.7933, 0.6283], ["O", 0.8636, 0.8999, 0.4048], ["Ti", 0.8652, 0.9082, 0.7174], ["O", 0.8176, 0.9935, 0.6529], ["O", 0.6142, 0.8599, 0.3628], ["O", 0.309, 0.9885, 0.6512], ["Ti", 0.2846, 0.9817, 0.5118], ["O", 0.3133, 0.1125, 0.7636], ["O", 0.6054, 0.2127, 0.6988], ["O", 0.0802, 0.3266, 0.6083], ["O", 0.3339, 0.4516, 0.415], ["Si", 0.4643, 0.5295, 0.4587], ["Ti", 0.617, 0.2422, 0.3134], ["O", 0.8736, 0.3737, 0.7908], ["O", 0.3424, 0.8564, 0.554], ["O", 0.0557, 0.365, 0.415], ["O", 0.2519, 0.8321, 0.4579], ["O", 0.6363, 0.7835, 0.5948], ["O", 0.756, 0.0798, 0.4522], ["O", 0.2723, 0.0846, 0.4435], ["Si", 0.3726, 0.9484, 0.2764], ["Si", 0.211, 0.4814, 0.3909], ["Ti", 0.9868, 0.2307, 0.6723], ["O", 0.0631, 0.3836, 0.7184], ["O", 0.4347, 0.7002, 0.7848], ["O", 0.7353, 0.4947, 0.6639], ["O", 0.8596, 0.0681, 0.8623], ["O", 0.4231, 0.2752, 0.6568], ["O", 0.1083, 0.9142, 0.3398], ["O", 0.4095, 0.5889, 0.5104], ["O", 0.1327, 0.5837, 0.7969], ["O", 0.9003, 0.2885, 0.5184], ["O", 0.153, 0.5667, 0.5226], ["O", 0.2507, 0.6388, 0.4109], ["Ti", 0.4377, 0.5647, 0.5954], ["O", 0.615, 0.7282, 0.8629], ["Ti", 0.9334, 0.6444, 0.6508], ["O", 0.9933, 0.6406, 0.7229], ["O", 0.4915, 0.0759, 0.4828], ["Ti", 0.6163, 0.5352, 0.7064], ["O", 0.0818, 0.1436, 0.3541], ["Ti", 0.7303, 0.9021, 0.8299], ["O", 0.3344, 0.3807, 0.5791], ["O", 0.6166, 0.4391, 0.7703], ["O", 0.0186, 0.9804, 0.2316], ["Si", 0.744, 0.734, 0.5645], ["O", 0.6081, 0.6591, 0.4326], ["O", 0.6221, 0.5649, 0.5642], ["O", 0.2461, 0.2403, 0.2494], ["O", 0.7916, 0.5268, 0.8681], ["Si", 0.3209, 0.2359, 0.6002], ["Ti", 0.6433, 0.9537, 0.2981], ["O", 0.775, 0.9617, 0.2511], ["O", 0.6916, 0.1322, 0.3221], ["O", 0.7331, 0.7178, 0.7165], ["O", 0.0313, 0.6267, 0.3477], ["O", 0.2066, 0.4511, 0.3234], ["Ti", 0.317, 0.7178, 0.4895], ["Si", 0.0376, 0.4146, 0.7837], ["O", 0.9921, 0.1157, 0.7368], ["Ti", 0.7248, 0.3932, 0.8139], ["O", 0.822, 0.5878, 0.495], ["Ti", 0.7329, 0.3231, 0.6441], ["O", 0.9855, 0.2446, 0.2534], ["Ti", 0.6716, 0.4387, 0.5188], ["O", 0.4769, 0.9948, 0.7735], ["O", 0.4598, 0.1222, 0.2698], ["O", 0.0431, 0.1205, 0.4679], ["O", 0.526, 0.8936, 0.6594], ["O", 0.9264, 0.487, 0.6132], ["O", 0.6732, 0.311, 0.4669], ["O", 0.0827, 0.3179, 0.8219], ["O", 0.4829, 0.8984, 0.2564], ["O", 0.398, 0.4724, 0.844], ["O", 0.5149, 0.2461, 0.3728], ["Si", 0.1413, 0.7108, 0.7577], ["O", 0.2282, 0.883, 0.2393], ["Ti", 0.4176, 0.1352, 0.7003], ["O", 0.5028, 0.4036, 0.4743], ["Ti", 0.1296, 0.2702, 0.2972], ["Ti", 0.4645, 0.218, 0.4449], ["Ti", 0.0575, 0.0104, 0.4083], ["O", 0.8289, 0.2329, 0.6577], ["O", 0.5696, 0.965, 0.8685], ["O", 0.906, 0.686, 0.2685], ["Si", 0.5037, 0.0566, 0.8385], ["O", 0.3493, 0.0165, 0.8628], ["Ti", 0.1214, 0.9401, 0.6249], ["O", 0.6692, 0.0393, 0.569], ["Ti", 0.6738, 0.1529, 0.5088], ["Si", 0.6678, 0.9384, 0.6192], ["O", 0.3474, 0.6586, 0.8916], ["Ti", 0.1688, 0.7863, 0.3843], ["Ti", 0.6639, 0.8607, 0.4365], ["O", 0.7671, 0.4204, 0.3012], ["O", 0.3229, 0.6412, 0.6146], ["O", 0.1173, 0.7481, 0.6249], ["O", 0.328, 0.8898, 0.3416], ["Ti", 0.0617, 0.8599, 0.2677], ["O", 0.6688, 0.2952, 0.571], ["Ti", 0.0278, 0.4305, 0.5666], ["O", 0.1223, 0.9227, 0.5471], ["O", 0.7943, 0.6126, 0.3746], ["O", 0.6781, 0.9238, 0.758], ["O", 0.0292, 0.8181, 0.4326], ["Si", 0.2318, 0.0055, 0.8161], ["O", 0.1627, 0.1252, 0.6241], ["O", 0.1538, 0.8413, 0.7954], ["O", 0.2806, 0.7671, 0.7157], ["Ti", 0.9502, 0.2108, 0.4576], ["O", 0.0072, 0.8866, 0.6892], ["O", 0.3678, 0.1652, 0.5504], ["O", 0.8826, 0.9012, 0.7984], ["Ti", 0.8381, 0.7229, 0.4379], ["Ti", 0.4868, 0.8499, 0.7396], ["H", 0.861, 0.9567, 0.2444], ["H", 0.8996, 0.1552, 0.2476], ["H", 0.3189, 0.2198, 0.2605], ["H", 0.0991, 0.0764, 0.227], ["H", 0.7518, 0.5866, 0.8748], ["H", 0.2977, 0.4103, 0.8393], ["H", 0.3333, 0.7374, 0.8865], ["H", 0.6069, 0.9926, 0.9071]]}, "structure_after_r2scan": {"lattice_angstrom": [[10.97, 0.0, 0.0], [-5.485, 9.5, 0.0], [0.0, 0.0, 23.518]], "sites_fractional": [["W", 0.1708, 0.6517, 0.0567], ["S", 0.8377, 0.3188, 0.9897], ["S", 0.8374, 0.3187, 0.1237], ["W", 0.3379, 0.9851, 0.0565], ["S", 0.0044, 0.6515, 0.9897], ["S", 0.0044, 0.6522, 0.1234], ["W", 0.1713, 0.1522, 0.056], ["S", 0.8373, 0.8179, 0.9895], ["S", 0.8375, 0.8182, 0.1232], ["W", 0.3372, 0.4848, 0.0566], ["S", 0.0047, 0.1524, 0.9896], ["S", 0.0047, 0.1517, 0.123], ["W", 0.5031, 0.8174, 0.0569], ["S", 0.1699, 0.4842, 0.9901], ["S", 0.1706, 0.4848, 0.1236], ["W", 0.5041, 0.3185, 0.0563], ["S", 0.1712, 0.9849, 0.9894], ["S", 0.1717, 0.986, 0.1222], ["W", 0.6707, 0.6517, 0.0569], ["S", 0.3378, 0.319, 0.9893], ["S", 0.3378, 0.3183, 0.1228], ["W", 0.8385, 0.985, 0.0565], ["S", 0.5042, 0.651, 0.9906], ["S", 0.5037, 0.6513, 0.1238], ["W", 0.6712, 0.1528, 0.0568], ["S", 0.3373, 0.8187, 0.9901], ["S", 0.3374, 0.8182, 0.1234], ["W", 0.8376, 0.4852, 0.0566], ["S", 0.5046, 0.1518, 0.9898], ["S", 0.5042, 0.152, 0.1233], ["W", 0.0042, 0.8184, 0.0563], ["S", 0.6707, 0.4854, 0.9901], ["S", 0.6706, 0.4846, 0.1235], ["W", 0.0038, 0.3183, 0.0568], ["S", 0.6706, 0.9849, 0.9909], ["S", 0.6711, 0.9853, 0.1231], ["Si", 0.8818, 0.5872, 0.3254], ["O", 0.8743, 0.7559, 0.6039], ["O", 0.1375, 0.0694, 0.8443], ["O", 0.4814, 0.548, 0.6684], ["Si", 0.4499, 0.6386, 0.8439], ["O", 0.6111, 0.2241, 0.8453], ["Ti", 0.0166, 0.1267, 0.8173], ["O", 0.7906, 0.8222, 0.5058], ["O", 0.5177, 0.839, 0.4762], ["Ti", 0.3079, 0.7974, 0.6288], ["O", 0.8666, 0.9061, 0.4064], ["Ti", 0.8657, 0.9137, 0.7181], ["O", 0.8147, 0.9931, 0.6536], ["O", 0.6133, 0.8618, 0.3656], ["O", 0.3102, 0.9927, 0.652], ["Ti", 0.2871, 0.9865, 0.5125], ["O", 0.3132, 0.1152, 0.7638], ["O", 0.6077, 0.2109, 0.6969], ["O", 0.0896, 0.3377, 0.608], ["O", 0.3406, 0.4521, 0.4141], ["Si", 0.4688, 0.5323, 0.4586], ["Ti", 0.6246, 0.2492, 0.3138], ["O", 0.876, 0.3747, 0.7876], ["O", 0.3428, 0.8624, 0.5551], ["O", 0.0644, 0.3741, 0.4184], ["O", 0.2566, 0.8371, 0.4585], ["O", 0.6342, 0.7853, 0.5948], ["O", 0.7587, 0.0847, 0.4532], ["O", 0.2759, 0.0897, 0.4435], ["Si", 0.3786, 0.9587, 0.2774], ["Si", 0.2188, 0.4863, 0.3921], ["Ti", 0.9989, 0.2427, 0.6727], ["O", 0.0753, 0.3961, 0.718], ["O", 0.4361, 0.6982, 0.7813], ["O", 0.7358, 0.4964, 0.663], ["O", 0.8613, 0.0768, 0.8615], ["O", 0.4252, 0.2784, 0.6577], ["O", 0.1127, 0.9233, 0.3416], ["O", 0.4101, 0.5898, 0.5098], ["O", 0.1341, 0.5893, 0.7985], ["O", 0.9022, 0.2916, 0.5192], ["O", 0.156, 0.5734, 0.524], ["O", 0.2648, 0.6446, 0.4134], ["Ti", 0.4393, 0.5685, 0.5953], ["O", 0.6155, 0.7337, 0.862], ["Ti", 0.9329, 0.6492, 0.6516], ["O", 0.9929, 0.6439, 0.7237], ["O", 0.4939, 0.0794, 0.4826], ["Ti", 0.6187, 0.5373, 0.707], ["O", 0.0817, 0.1516, 0.3566], ["Ti", 0.7307, 0.909, 0.8305], ["O", 0.3376, 0.384, 0.5788], ["O", 0.6183, 0.435, 0.7686], ["O", 0.018, 0.9852, 0.2336], ["Si", 0.7442, 0.7381, 0.565], ["O", 0.6129, 0.664, 0.4339], ["O", 0.6234, 0.5689, 0.5637], ["O", 0.2482, 0.2427, 0.2523], ["O", 0.802, 0.5327, 0.8653], ["Si", 0.3237, 0.2399, 0.601], ["Ti", 0.6433, 0.9561, 0.3004], ["O", 0.7776, 0.9695, 0.254], ["O", 0.6905, 0.1335, 0.326], ["O", 0.7372, 0.7196, 0.7169], ["O", 0.0408, 0.6366, 0.3509], ["O", 0.2092, 0.4569, 0.3245], ["Ti", 0.3226, 0.7214, 0.4899], ["Si", 0.0415, 0.4199, 0.7835], ["O", 0.9937, 0.1217, 0.7365], ["Ti", 0.7291, 0.3949, 0.8134], ["O", 0.8252, 0.593, 0.4963], ["Ti", 0.7364, 0.3252, 0.6443], ["O", 0.9864, 0.2494, 0.2554], ["Ti", 0.6759, 0.4429, 0.5197], ["O", 0.4779, 0.9995, 0.7732], ["O", 0.4669, 0.1322, 0.2701], ["O", 0.0468, 0.1258, 0.4707], ["O", 0.5251, 0.8966, 0.6598], ["O", 0.9286, 0.494, 0.6131], ["O", 0.6776, 0.3151, 0.4674], ["O", 0.0853, 0.3229, 0.8216], ["O", 0.4855, 0.9043, 0.2578], ["O", 0.4117, 0.4759, 0.8401], ["O", 0.5204, 0.2555, 0.3725], ["Si", 0.141, 0.7158, 0.7585], ["O", 0.2326, 0.8927, 0.2415], ["Ti", 0.4194, 0.138, 0.7011], ["O", 0.5072, 0.4067, 0.475], ["Ti", 0.1324, 0.2763, 0.2979], ["Ti", 0.4698, 0.2223, 0.4442], ["Ti", 0.0623, 0.0186, 0.4096], ["O", 0.8397, 0.2418, 0.6573], ["O", 0.5723, 0.9677, 0.8667], ["O", 0.9126, 0.6918, 0.271], ["Si", 0.5048, 0.0594, 0.8388], ["O", 0.3512, 0.0209, 0.8629], ["Ti", 0.1219, 0.9445, 0.6257], ["O", 0.6701, 0.0436, 0.5703], ["Ti", 0.6763, 0.1557, 0.509], ["Si", 0.6667, 0.9404, 0.6198], ["O", 0.3463, 0.6596, 0.8869], ["Ti", 0.1752, 0.8008, 0.3854], ["Ti", 0.6682, 0.8666, 0.4383], ["O", 0.7804, 0.4256, 0.3047], ["O", 0.3263, 0.6468, 0.6145], ["O", 0.1177, 0.7529, 0.6256], ["O", 0.3356, 0.9037, 0.3433], ["Ti", 0.0656, 0.8674, 0.2688], ["O", 0.6714, 0.2977, 0.5712], ["Ti", 0.03, 0.4362, 0.5669], ["O", 0.1246, 0.928, 0.5478], ["O", 0.8011, 0.6187, 0.3762], ["O", 0.6792, 0.9286, 0.758], ["O", 0.0339, 0.8274, 0.4345], ["Si", 0.2331, 0.0096, 0.8171], ["O", 0.165, 0.1308, 0.6253], ["O", 0.1529, 0.8452, 0.7965], ["O", 0.2793, 0.771, 0.7162], ["Ti", 0.9547, 0.2162, 0.4585], ["O", 0.0083, 0.8912, 0.6899], ["O", 0.3704, 0.1675, 0.5518], ["O", 0.8833, 0.9073, 0.7984], ["Ti", 0.843, 0.7299, 0.4388], ["Ti", 0.4875, 0.8537, 0.7396], ["H", 0.8618, 0.9614, 0.246], ["H", 0.9022, 0.1584, 0.2484], ["H", 0.3272, 0.2286, 0.2595], ["H", 0.0981, 0.08, 0.2263], ["H", 0.7601, 0.5893, 0.8752], ["H", 0.3118, 0.4087, 0.839], ["H", 0.2692, 0.6647, 0.869], ["H", 0.5953, 0.9795, 0.9074]]}, "definitions": "The barrier for holes is the channel's valence edge less the insulator's, and that for electrons is the insulator's conduction edge less the channel's. By our own rule, the glass's valence edge passes over one filled level for every 20 anions, which in oxides usually puts it 0.2 to 0.7 eV under the highest, and with nitrogen can put it further. Its conduction edge passes over up to as many empty levels that are spread over fewer than ten atoms.", "run_times": ["r²SCAN and HSE06 on the channel in our DFT code, 2 runs (3 to 12 atoms): 22 to 28 s each on 16 vCPUs (AMD EPYC, Intel Xeon).", "melt, quench and vibrations of the glass with PET-MAD, 6 runs (108 atoms): 1,566 to 6,342 s each on 4 vCPUs (AMD EPYC, Intel Xeon).", "r²SCAN relaxation of the glass in our DFT code, 6 runs (108 atoms): 240 to 844 s each on 16 vCPUs (AMD EPYC, Intel Xeon).", "levels of the glass in our DFT code, once with HSE06 and twice with dielectric-dependent PBE0, 6 runs (108 atoms): 323 to 597 s each on 16 vCPUs (AMD EPYC, Intel Xeon).", "melt and quench of the film with PET-MAD, 16 runs (132 atoms): 2,001 to 2,601 s each on 4 vCPUs (AMD EPYC).", "relaxation of the sheet on the film with PET-MAD and D3, 16 runs (168 atoms): 428 to 1,498 s each on 4 vCPUs (AMD EPYC).", "r²SCAN+rVV10 relaxation of the stack in our DFT code, 16 runs (168 atoms): 64 to 154 s each on 16 vCPUs (AMD EPYC, Intel Xeon)."]}